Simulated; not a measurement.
{"formula": "CaMg4", "space_group": "Immm", "property": "optical response and colour of a metal", "method": {"name": "r²SCAN", "program": "dft", "known_error": "In our tests on 21 metals, its reflectance near 633 nm missed the measured one by 4 percentage points in the median, but by 19 to 28 in copper, TiN and AuAl₂, and in an earlier test by 38 in VN."}, "notes": ["The spectrum is that of independent particles, without local fields or spin–orbit coupling. The free electrons' damping isn't calculated, but taken as 0.1 eV. The transitions between bands are smeared by 0.1 eV, and their lifetimes, which would smooth peaks and dips, are left out.", "A reflectance is a flat surface's at normal incidence, and the colour is that of its mirror reflection in daylight. They and ε are means over polarisations. The film is free-standing and has that mean ε, and the sunlight is AM1.5G. The sphere is far smaller than the wavelength, and a value for a range is a mean over photon energy. The dip is the lowest clear local minimum from 390 to 750 nm, and its place is only rough.", "The lowest plasmon is taken as the first energy at which ε₁ rises through zero with an ε₂ under 2, or under 5 if that zero is sharp. The strongest peak of energy loss can lie far higher. Over 8 eV ε₁ often grazes zero, so the plasmon can be many eV wide, and another zero could have counted. Its energy hasn't been tested against measurement."], "values": {"unscreened_plasma_energy_of_free_electrons_eV": 5.77, "least_unscreened_plasma_energy_over_polarisations_eV": 4.69, "polarisation_of_plasmon_and_onset": "along a", "lowest_plasmon_eV": 10.41, "interband_onset_eV": null, "reflectance_percent": {"450 nm": 79, "550 nm": 81, "633 nm": 79, "650 nm": 78}, "permittivity_at_633_nm": {"ε1": -20, "ε2": 15}, "dip_in_reflectance": {"wavelength_nm": 710, "reflectance_percent": 77}, "interband_ε2": {"0.5 eV": 68, "0.75 eV": 78, "1 eV": 34, "1.25 eV": 25, "1.5 eV": 20, "2 eV": 13, "3 eV": 4.0, "5 eV": 1.5}, "plasmonic_quality_−ε1/ε2_at_633_nm": 1.4, "colour_CIELAB": {"L*": 92, "a*": -1, "b*": 1, "C*": 1}, "sunlight_absorbed_by_an_opaque_piece_percent": 19, "daylight_through_a_10_nm_film_percent": 30, "width_of_hyperbolic_range_eV": 0.0, "absorption_of_a_small_sphere_in_water_um2_per_um3": {"400 to 700 nm": 14, "700 to 1350 nm": 3.0}, "mean_interband_ε2_from_800_to_2500_nm": 44}, "structure": {"cell": {"a": 3.485, "b": 5.179, "c": 14.591}, "sites": [["Ca", "2a", 0, 0, 0], ["Mg", "4i", 0, 0, 0.3967], ["Mg", "4j", 0.5, 0, 0.2167]], "relaxed_in": "r²SCAN", "starting_structure": "a calculated one from the Alexandria database"}, "ground_state": {"method": "r²SCAN", "program": "dft", "energy_above_hull_meV_per_atom": 64, "magnetic_order": "none"}, "notes_on_the_results": {"notes": ["The free electrons' plasma energy is 5.77 eV (6.7 along a, 5.8 along b and 4.7 along c). The plasmon is given for light polarised along a, where the crystal conducts best. With the transitions between bands, the lowest plasmon lies at 10.41 eV, where that polarisation's ε₁ rises through zero and ε₂, with the free electrons' part, is 0.09.", "For light polarised along a, the ε₂ of the transitions between bands is already over 1 at 0.3 eV, the lowest energy that is looked at, so no onset is given. A clear window, in which it stays under 1 just above the plasmon, is looked for only where the plasmon lies under 5 eV.", "At 633 nm, depending on the polarisation, it reflects 78% along a, 81% along b and 78% along c, a contrast of 3 points.", "Between 0.5 and 5 eV, a small sphere of it in water absorbs with its most prominent peak at 4.56 eV, where its cross-section for each volume is 318 μm² per μm³ and ε is −3.3 + 1.3i. The sphere's plasmon needs ε₁ near −3.5 and a small ε₂.", "From 0.48 eV to 0.65 eV, ε₁ is negative for one polarisation and positive for another. But to count as hyperbolic it has to be larger in size than ε₂ in both, and no such range is 0.05 eV wide. Within that stretch it comes nearest at 0.56 eV, where ε is −154 + 71i along a, −80 + 89i along b and 22 + 112i along c."]}, "run_times": {"this_property": ["r²SCAN single point with independent-particle optics (5 atoms, 480 k-points, 240-point k-mesh for the optics, 69 bands, k·p interpolation between the k-points): 40 s on 4 vCPUs (AMD EPYC)."]}}